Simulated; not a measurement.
{"formula": "Ta2Rh5Al", "space_group": "Pbam", "property": "electric field gradients and quadrupole couplings", "method": {"name": "r²SCAN", "program": "dft", "known_error": "In our tests on 74 crystals, 83 quadrupole couplings of various elements lay typically 10% from the measured ones, and within 25% four times in five, though small ones can be far off."}, "notes": ["The gradients are for atoms at rest. Vzz is the tensor's principal value of largest size. A coupling is the size of eQVzz/h, for the isotope's tabulated quadrupole moment Q (Stone, IAEA, INDC(NDS)-0833, 2021). A site's number counts its element's sites in the structure's order.", "Spin–orbit coupling is left out, which can move the gradients at and beside Ta. In our tests it moved some heavy elements' by next to nothing, and Bi's in Bi₂Se₃ by over half."], "caution": "Some of these results are doubtful; see the notes after them.", "values": {"sites": {"Ta": {"Vzz_1e21_V_per_m2": -3.91, "asymmetry": 0.49, "isotope": "181Ta", "quadrupole_coupling_size_MHz": 300, "highest_NQR_line_MHz": 62.6}, "Rh1": {"Vzz_1e21_V_per_m2": -6.77, "asymmetry": 0.69}, "Rh2": {"Vzz_1e21_V_per_m2": -5.16, "asymmetry": 0.42}, "Rh3": {"Vzz_1e21_V_per_m2": -6.13, "asymmetry": 0.71}, "Al": {"Vzz_1e21_V_per_m2": 1.52, "asymmetry": 0.25, "Vzz_axis": "at 76° to its shortest bond (to Rh)", "isotope": "27Al", "quadrupole_coupling_size_MHz": 5.38, "highest_NQR_line_MHz": 1.6}}}, "structure": {"cell": {"a": 5.428, "b": 10.645, "c": 4.022}, "sites": [["Ta", "4g", 0.181, 0.1406, 0], ["Rh", "2b", 0, 0, 0.5], ["Rh", "4g", 0.1928, 0.3917, 0], ["Rh", "4h", 0.0728, 0.7426, 0.5], ["Al", "2d", 0, 0.5, 0.5]], "relaxed_in": "r²SCAN", "starting_structure": "a guess, made by putting other elements into another crystal's structure, and relaxing or resizing it with learned potentials"}, "ground_state": {"method": "r²SCAN", "program": "dft", "energy_above_hull_meV_per_atom": 0, "magnetic_order": "none"}, "notes_on_the_results": {"notes": ["By Löwdin's projections, Al's p orbital along the axis of Vzz holds 0.80 electrons, and the two across it 0.84 each on average. These counts move charge from anions to cations, so they compare only between sites with like neighbours, and to about 0.03 electron. In our tests an imbalance of under 0.2 electron followed the gradient poorly.", "At Ta, Rh1, Rh2 and Rh3, a coarser mesh of k-points may change the gradient by up to a quarter, or by 0.04 × 10²¹ V/m² where it is small."]}, "run_times": {"this_property": ["r²SCAN single point with electric field gradients, 2 runs (16 atoms): 14 s (378 k-points) and 22 s (800 k-points) on 16 vCPUs (AMD EPYC).", "r²SCAN single point (16 atoms, 378 k-points): 21 s on 16 vCPUs (AMD EPYC).", "Together these used 15 vCPU-minutes."]}}